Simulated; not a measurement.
{"formula": "TaPd3Au2", "space_group": "Cmmm", "property": "optical response and colour of a metal", "method": {"name": "r²SCAN", "program": "dft", "known_error": "In our tests on 21 metals, its reflectance near 633 nm missed the measured one by 4 percentage points in the median, but by 19 to 28 in copper, TiN and AuAl₂, and in an earlier test by 38 in VN."}, "notes": ["The spectrum is that of independent particles, without local fields or spin–orbit coupling. The free electrons' damping isn't calculated, but taken as 0.1 eV. The transitions between bands are smeared by 0.1 eV, and their lifetimes, which would smooth peaks and dips, are left out.", "A reflectance is a flat surface's at normal incidence, and the colour is that of its mirror reflection in daylight. They and ε are means over polarisations. The film is free-standing and has that mean ε, and the sunlight is AM1.5G. The sphere is far smaller than the wavelength, and a value for a range is a mean over photon energy. The dip is the lowest clear local minimum from 390 to 750 nm, and its place is only rough.", "r²SCAN puts the filled d bands of Au too high, so any transitions from them begin too low, in a true metal by some tenths of an eV.", "The lowest plasmon is taken as the first energy at which ε₁ rises through zero with an ε₂ under 2, or under 5 if that zero is sharp. The strongest peak of energy loss can lie far higher. Over 8 eV ε₁ often grazes zero, so the plasmon can be many eV wide, and another zero could have counted. Its energy hasn't been tested against measurement."], "values": {"unscreened_plasma_energy_of_free_electrons_eV": 3.25, "least_unscreened_plasma_energy_over_polarisations_eV": 2.4, "polarisation_of_plasmon_and_onset": "along c", "lowest_plasmon_eV": 21.35, "interband_onset_eV": null, "reflectance_percent": {"450 nm": 59, "550 nm": 53, "633 nm": 56, "650 nm": 57}, "permittivity_at_633_nm": {"ε1": 6.2, "ε2": 29}, "dip_in_reflectance": {"wavelength_nm": 530, "reflectance_percent": 53}, "interband_ε2": {"0.5 eV": 28, "0.75 eV": 31, "1 eV": 42, "1.25 eV": 39, "1.5 eV": 34, "2 eV": 28, "3 eV": 25, "5 eV": 6.2}, "colour_CIELAB": {"L*": 79, "a*": 4, "b*": -4, "C*": 5}, "sunlight_absorbed_by_an_opaque_piece_percent": 41, "daylight_through_a_10_nm_film_percent": 17, "width_of_hyperbolic_range_eV": 0.0, "absorption_of_a_small_sphere_in_water_um2_per_um3": {"400 to 700 nm": 9.5, "700 to 1350 nm": 3.0}, "mean_interband_ε2_from_800_to_2500_nm": 36}, "structure": {"cell": {"a": 4.04, "b": 12.167, "c": 3.898}, "sites": [["Ta", "2a", 0, 0, 0], ["Pd", "2c", 0.5, 0, 0.5], ["Pd", "4j", 0, 0.1583, 0.5], ["Au", "4i", 0, 0.3379, 0]], "relaxed_in": "r²SCAN", "starting_structure": "a calculated one from the Alexandria database"}, "ground_state": {"method": "r²SCAN", "program": "dft", "energy_above_hull_meV_per_atom": 36, "magnetic_order": "none"}, "notes_on_the_results": {"notes": ["The free electrons' plasma energy is 3.25 eV (3.2 along a, 2.4 along b and 4.0 along c). The plasmon is given for light polarised along c, where the crystal conducts best. That polarisation's ε₁ first rises through zero at 0.55 eV, but with an ε₂ of 36 that is too damped to count as a plasmon. The lowest zero that is sharp, or has little loss, is the plasmon at 21.35 eV.", "Up to 8 eV, the mean ε₂ of the transitions between bands has local peaks of 42 at 1.1 eV and 30 at 2.8 eV. For light polarised along c, the ε₂ of the transitions between bands is already over 1 at 0.3 eV, the lowest energy that is looked at, so no onset is given. A clear window, in which it stays under 1 just above the plasmon, is looked for only where the plasmon lies under 5 eV.", "At 633 nm, by axis, ε is −1.6 + 21i along a, 16 + 46i along b and 4.1 + 19i along c. Depending on the polarisation, it reflects 56% along a, 63% along b and 50% along c, a contrast of 13 points.", "The absorption of a small sphere of it in water has no strong, clear peak between 0.5 and 5 eV, but rises to 80 μm² per μm³ by 5 eV. The sphere's plasmon needs ε₁ near −3.5 and a small ε₂.", "From 1.28 eV to 2.09 eV, ε₁ is negative for one polarisation and positive for another, and that is the widest of several such stretches. But to count as hyperbolic it has to be larger in size than ε₂ in both, and no such range is 0.05 eV wide. Within that stretch it comes nearest at 1.68 eV, where ε is −9.7 + 30i along a, 34 + 35i along b and −1.7 + 27i along c."]}, "run_times": {"this_property": ["r²SCAN single point with independent-particle optics (6 atoms, 648 k-points, 324-point k-mesh for the optics, 104 bands, k·p interpolation between the k-points): 86 s on 4 vCPUs (AMD EPYC)."]}}